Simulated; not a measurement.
{"formula": "Mg2Cu3Si", "space_group": "P6_3/mmc", "property": "Bader charges", "method": {"name": "r²SCAN, with Bader's analysis of the density", "program": "our DFT code", "known_error": "In our tests on over 100 crystals, our DFT code's and VASP's mean charges of an element differed by 0.01 e in the median, and by about 0.3 e at most, in perchlorates, where our DFT code's match a calculation with all the electrons."}, "notes": ["A Bader charge is not an oxidation state: in a salt it's usually smaller, and in an alloy it also counts how the atoms share the space.", "Our own script averages the atoms' charges, and gives any maximum of the density on a bond between two like atoms of a non-metal or metalloid to those atoms.", "Electrons between the atoms, as in an electride, count as an atom's unless the density has a maximum there."], "values": {"mean_charges_e": {"Mg": 1.59, "Cu": -0.77, "Si": -0.88}, "mean_basin_volumes_Å3": {"Mg": 5.8, "Cu": 17.3, "Si": 20.3}}, "structure": {"cell": {"a": 4.977, "c": 7.821}, "sites": [["Mg", "4f", "1/3", "2/3", 0.0607], ["Cu", "6h", 0.8316, 0.6632, 0.25], ["Si", "2a", 0, 0, 0]], "relaxed_in": "r²SCAN", "starting_structure": "a calculated one from the Materials Project"}, "ground_state": {"method": "r²SCAN", "program": "our DFT code", "energy_above_hull_meV_per_atom": 0, "magnetic_order": "none"}, "run_times": {"this_property": ["Our DFT code, r²SCAN single point with Bader charges (12 atoms, 700 k-points): 26 s on 4 vCPUs (AMD EPYC)."]}}